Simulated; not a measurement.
{"formula": "BAs", "space_group": "F-43m", "property": "an insulator's quasiparticle gap, as photoemission measures it", "method": {"name": "G₀W₀, starting from the crystal as relaxed in r²SCAN", "program": "dft", "settings": {"start": "PBE"}, "as_run": ["G₀W₀ from PBE, by the DFT code, on the structure that r²SCAN relaxed in the DFT code, with the screening's full dependence on frequency and without spin–orbit coupling or phonons."], "by_quantity": ["band gap, least direct gap: G₀W₀ from PBE"], "in_general": "One step of many-body perturbation theory corrects a starting functional's band edges for screened exchange and correlation. Excitons, phonons and spin–orbit coupling, which usually lower absorption edges, are left out. Started from r²SCAN it averaged 0.1 eV above 24 simple solids' measured gaps, and started from HSE06 0.3, scattering by 0.2. From r²SCAN, shallow filled d levels left gaps too narrow, by 1.4 eV in CuCl and 0.5 in ZnO, probably partly because our basis is incomplete. The DFT code calculates the quasiparticle levels. Our own scripts extrapolate them in plane waves and k-points, interpolate the corrections onto the crystal's denser bands, and for heavy atoms may estimate spin–orbit coupling from its effect in r²SCAN.", "caveats": ["One step of GW depends on its start. From PBE it usually leaves gaps too narrow, most with shallow filled d levels, or where it more than doubles PBE's gap."]}, "notes": ["G₀W₀ from PBE, by the DFT code, on the structure that r²SCAN relaxed in the DFT code, with the screening's full dependence on frequency and without spin–orbit coupling or phonons."], "caution": "Some of these results are doubtful; see the notes after them.", "structure": {"cell": {"a": 4.784}, "sites": [["B", "4a", 0, 0, 0], ["As", "4c", 0.25, 0.25, 0.25]], "relaxed_in": "r²SCAN", "starting_structure": "a measured one from the Crystallography Open Database"}, "values": {"band_gap_by_G₀W₀_from_PBE_in_eV": 1.94, "least_direct_gap_by_G₀W₀_from_PBE_in_eV": 4.16, "excess_of_the_least_direct_gap_over_the_band_gap_by_G₀W₀_from_PBE_in_eV": 2.22}, "notes_on_the_results": {"notes": ["Band gap by G₀W₀: 1.94 eV, indirect, from Γ to a point near k = (0.82, 0, 0). The least direct gap is 4.16 eV, at Γ. Here k is in the reciprocal axes of the conventional cell.", "In PBE, G₀W₀'s two edge states lie 1.19 eV apart. With bare exact exchange in place of PBE's exchange and correlation they would lie 6.5 eV apart, so screening takes back 4.6 eV. The quasiparticles' weights Z are 0.80 at the top and 0.81 at the bottom.", "Convergence: 512 k-points, with the screening and the empty bands cut off at 100 eV, give an unconverged 1.71 eV. Extrapolating the mesh, from 216 and 512 points, changes that by +0.01 eV. Extrapolating the basis, by runs with harder PAW files and cutoffs of up to 600 eV on a coarser mesh, changes it by +0.22 eV. An edge lies between the mesh's points, where the correction is interpolated. The numerical error is about ±0.06 eV, mostly from the basis.", "Spin–orbit coupling narrows r²SCAN's gap by 0.07 eV."], "on_the_method": {"caveats": ["An edge lies between the mesh's points, where the correction is interpolated. The numerical error is about ±0.06 eV, mostly from the basis."], "uncertainty_of_the_calculation": {"band gap": "0.06 eV"}}}, "run_times": {"this_calculation": ["G₀W₀@PBE quasiparticle energies with their ground state, 6 runs (2 atoms): from 1 s (16 k-points, 71 bands, 100 eV screening cutoff) to 80 s (8×8×8 k-mesh, 71 bands, 100 eV screening cutoff) on 4 vCPUs, summing to 2.4 min.", "r²SCAN single point with band energies, 2 runs (2 atoms, 7×7×7 k-mesh): 1 s (bands at 34 k-points) and 1 s (bands at 2 k-points) on 4 vCPUs (Intel Xeon).", "r²SCAN+SOC single point with band energies (2 atoms, 7×7×7 k-mesh, with a search for the band edges over many further k-points): 5 s on 4 vCPUs (Intel Xeon).", "Together these used 9.9 vCPU-minutes."]}}